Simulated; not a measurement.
{"formula": "AgHgI2", "space_group": "P-1", "property": "one free layer's structure and bands, and the energy to peel it off the crystal", "method": {"name": "r²SCAN+rVV10, with HSE06 for the gap that is marked so", "program": "dft", "known_error": "In our tests its exfoliation energies lay within the wide scatter of measurements for three crystals and 35% under the one measurement for a fourth, the gaps of 11 monolayers were on average a fifth narrower than tunnelling spectra give on a substrate (which itself narrows them), and the ionisation energies of three dichalcogenides were within 0.15 eV of the usual values on a substrate, so that with the narrow gaps their affinities came out 0.4 to 0.6 eV too large, while wide-gap BN's ionisation energy was 1.5 eV too small. Those tests were all without HSE06."}, "notes": ["Energies are for each Å² that the layer has in the crystal.", "Here k is in the reciprocal vectors of the layer's cell.", "The layer's other figures leave out spin–orbit coupling.", "The shortest contact between the crystal's layers is I–I.", "The layer was relaxed with about 14 Å of vacuum between its images, keeping its symmetry, and wasn't tested for distortions or unstable vibrations. Its cell is converged to about 0.3% by its stress, with any steps made between relaxations in fixed cells.", "The space group and the ground state are the bulk crystal's, as are the sizes of the errors in the later notes, though their warnings about the method hold for the layer too.", "The remaining notes are on the crystal's structure and ground state.", "r²SCAN+rVV10 puts Cu's and Ag's filled d levels too high, so such a compound's gap is typically 1 to 2 eV too narrow, and can close."], "caution": "Some of these results are doubtful; see the notes after them.", "values": {"exfoliation_energy_meV_per_Å2": 14.5, "exfoliation_energy_meV_per_atom": 67, "layer_band_gap_eV": 1.97, "layer_gap_is_direct": false, "layer_least_direct_gap_eV": 2.37, "layer_valence_top_at": "k = (0, 0.5)", "layer_conduction_bottom_at": "k = (0.5, −0.5)", "layer_band_gap_hse06_eV": 2.67, "layer_band_gap_with_spin_orbit_eV": 1.86, "layer_ionisation_energy_eV": 6.0, "layer_electron_affinity_eV": 4.03, "layer_magnetic_order": "none", "layer_thickness_between_outermost_nuclei_Å": 5.61, "layer_strain_when_freed_percent": {"least": -3.8, "greatest": -0.8}, "layer_spacing_in_the_crystal_Å": 7.31, "shortest_contact_between_layers_Å": 3.95}, "structure": {"free_layer": {"layer_group_in_its_standard_setting": "p-1", "cell": {"a": 4.425, "b": 8.202, "gamma": 103.65}, "columns": ["element", "x", "y", "height_Å"], "atoms": [["Ag", 0.7595, 0.0304, -0.916], ["Ag", 0.2404, 0.9696, 0.916], ["Hg", 0.3102, 0.4392, -0.959], ["Hg", 0.6898, 0.5608, 0.959], ["I", 0.8719, 0.3031, -2.803], ["I", 0.1687, 0.8243, -1.716], ["I", 0.8313, 0.1757, 1.716], ["I", 0.1281, 0.6969, 2.803]], "relaxed_in": "r²SCAN+rVV10"}, "bulk_crystal": {"cell": {"a": 4.517, "b": 7.688, "c": 8.478, "alpha": 89.62, "beta": 74.83, "gamma": 72.55}, "sites": [["Ag", "2i", 0.1788, 0.1244, 0.0196], ["Hg", "2i", 0.3711, 0.8756, 0.5587], ["I", "2i", 0.0586, 0.6341, 0.6867], ["I", "2i", 0.2799, 0.7745, 0.1649]], "relaxed_in": "r²SCAN+rVV10", "starting_structure": "a calculated one from the Alexandria database"}}, "ground_state": {"method": "r²SCAN+rVV10", "program": "dft", "energy_above_hull_meV_per_atom": 6, "magnetic_order": "none"}, "notes_on_the_results": {"notes": ["Where the edges lie is less sure than the gap, since other valleys may come close.", "In HSE06, by the DFT code, at the same positions and without spin–orbit coupling, the layer's gap is 2.67 eV, indirect by 0.40 eV. The crystal's gap in HSE06 is 2.37 eV.", "In the DFT code's r²SCAN+rVV10, the layer's gap is 1.86 eV with spin–orbit coupling and 1.97 eV without."]}, "run_times": {"this_property": ["r²SCAN+rVV10 single point, 15 runs (8 atoms): from 9 s (15 k-points, cell with vacuum) to 16 s (60 k-points) on 4 vCPUs, summing to 3.0 min.", "r²SCAN+rVV10 relaxation in a fixed cell, 6 runs (8 atoms, 15 k-points, cell with vacuum): from 5 s to 12 s (both of those: 5 steps) on 16 vCPUs, summing to 48 s.", "r²SCAN+rVV10 single point with band energies, 4 runs (8 atoms, 15 k-points, cell with vacuum): from 6 s to 24 s (both of those: bands at 28 k-points) on 16 vCPUs, summing to 62 s.", "HSE06 single point with band energies (8 atoms, 18 k-points, bands at 5 k-points): 33 s on 32 vCPUs (Intel Xeon).", "HSE06 single point with band energies (8 atoms, 40 k-points, bands at 5 k-points): 29 s on 16 vCPUs (Intel Xeon).", "r²SCAN+rVV10+SOC single point with band energies, 2 runs (8 atoms, 15 k-points, cell with vacuum): 10 s (with a search for the band edges over many further k-points) and 17 s (bands at 14 k-points) on 16 vCPUs (Intel Xeon).", "Together these used 74 vCPU-minutes."]}}